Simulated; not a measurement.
{"formula": "C3H10CaCl2N2O4", "space_group": "P-1", "property": "Bader charges", "method": {"name": "r²SCAN+rVV10, with Bader's analysis of the density", "program": "our DFT code", "known_error": "In our tests on over 100 crystals, our DFT code's and VASP's mean charges of an element differed by 0.01 e in the median, and by about 0.3 e at most, in perchlorates, where our DFT code's match a calculation with all the electrons."}, "notes": ["Sites are numbered by element in the order of the structure's list, and are given only where an element's atoms differ by 0.05 e or more.", "A Bader charge is not an oxidation state: in a salt it's usually smaller, and in an alloy it also counts how the atoms share the space.", "Our own script averages the atoms' charges, and gives any maximum of the density on a bond between two like atoms of a non-metal or metalloid to those atoms.", "The remaining notes are on the crystal's structure and ground state.", "The gap in r²SCAN+rVV10 is typically 20 to 30% too narrow, by our tests."], "values": {"mean_charges_e": {"Ca": 1.66, "C": 1.02, "O": -1.29, "N": -1.32, "H": 0.46, "Cl": -0.77}, "charges_of_unlike_sites_e": {"C1": -0.06, "C2": 1.55, "C3": 1.57, "H1": 0.1, "H2": 0.61, "H3": 0.13, "H4": 0.5, "H5": 0.61, "H6": 0.62, "H7": 0.48, "H8": 0.47, "H9": 0.49, "H10": 0.61}, "mean_basin_volumes_Å3": {"Ca": 12.3, "C": 6.5, "O": 18.2, "N": 16.9, "H": 3.2, "Cl": 33.9}}, "structure": {"cell": {"a": 5.812, "b": 7.642, "c": 11.436, "alpha": 72.19, "beta": 80.92, "gamma": 87.77}, "sites": [["Ca", "1a", 0, 0, 0], ["Ca", "1h", 0.5, 0.5, 0.5], ["C", "2i", 0.0362, 0.7211, 0.704], ["C", "2i", 0.1356, 0.1944, 0.2161], ["C", "2i", 0.2123, 0.5848, 0.7602], ["O", "2i", 0.0971, 0.1792, 0.115], ["O", "2i", 0.1913, 0.6359, 0.3966], ["O", "2i", 0.3149, 0.1011, 0.8382], ["O", "2i", 0.3329, 0.5063, 0.6913], ["N", "2i", 0.2397, 0.5529, 0.8773], ["N", "2i", 0.3278, 0.1315, 0.2626], ["H", "2i", 0.0553, 0.3424, 0.3492], ["H", "2i", 0.0469, 0.696, 0.4189], ["H", "2i", 0.1372, 0.8361, 0.6348], ["H", "2i", 0.1489, 0.6245, 0.9302], ["H", "2i", 0.2102, 0.6626, 0.3064], ["H", "2i", 0.2907, 0.1531, 0.7517], ["H", "2i", 0.3483, 0.1348, 0.3484], ["H", "2i", 0.369, 0.4677, 0.9095], ["H", "2i", 0.4476, 0.0646, 0.2172], ["H", "2i", 0.4373, 0.1766, 0.8496], ["Cl", "2i", 0.2681, 0.7126, 0.1096], ["Cl", "2i", 0.2835, 0.1664, 0.5562]], "relaxed_in": "r²SCAN+rVV10", "starting_structure": "a measured one from the Crystallography Open Database"}, "ground_state": {"method": "r²SCAN+rVV10", "program": "our DFT code", "energy_above_hull_meV_per_atom": 90, "magnetic_order": "none"}, "notes_on_the_results": {"notes": ["The remaining notes are on the crystal's structure and ground state.", "Its volume ends 6% smaller than in the measured structure from which it began. The calculation leaves out thermal and zero-point expansion."]}, "run_times": {"this_property": ["Our DFT code, r²SCAN+rVV10 single point with Bader charges (44 atoms, 90 k-points): 25 s on 16 vCPUs (AMD EPYC)."]}}